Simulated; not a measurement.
{"formula": "Zr9Ni2P4", "space_group": "P4/mbm", "property": "optical response and colour of a metal", "method": {"name": "r²SCAN", "program": "dft", "known_error": "In our tests on 21 metals, its reflectance near 633 nm missed the measured one by 4 percentage points in the median, but by 19 to 28 in copper, TiN and AuAl₂, and in an earlier test by 38 in VN."}, "notes": ["The spectrum is that of independent particles, without local fields or spin–orbit coupling. The free electrons' damping isn't calculated, but taken as 0.1 eV. The transitions between bands are smeared by 0.1 eV, and their lifetimes, which would smooth peaks and dips, are left out.", "A reflectance is a flat surface's at normal incidence, and the colour is that of its mirror reflection in daylight. They and ε are means over polarisations. The film is free-standing and has that mean ε, and the sunlight is AM1.5G. The sphere is far smaller than the wavelength, and a value for a range is a mean over photon energy.", "The lowest plasmon is taken as the first energy at which ε₁ rises through zero with an ε₂ under 2, or under 5 if that zero is sharp. The strongest peak of energy loss can lie far higher. Over 8 eV ε₁ often grazes zero, so the plasmon can be many eV wide, and another zero could have counted. Its energy hasn't been tested against measurement."], "structure": {"cell": {"a": 12.046, "c": 3.692}, "sites": [["Zr", "2a", 0, 0, 0], ["Zr", "4g", 0.0963, 0.5963, 0], ["Zr", "4h", 0.3808, 0.8808, 0.5], ["Zr", "8j", 0.1039, 0.8185, 0.5], ["Ni", "4g", 0.2545, 0.7545, 0], ["P", "8i", 0.0564, 0.2246, 0]], "relaxed_in": "r²SCAN", "starting_structure": "a measured one from the Crystallography Open Database"}, "values": {"unscreened_plasma_energy_of_free_electrons_eV": 2.17, "least_unscreened_plasma_energy_over_polarisations_eV": 1.82, "polarisation_of_plasmon_and_onset": "along c", "lowest_plasmon_eV": 18.32, "interband_onset_eV": null, "reflectance_percent": {"450 nm": 43, "550 nm": 49, "633 nm": 52, "650 nm": 52}, "permittivity_at_633_nm": {"ε1": 1.2, "ε2": 19}, "interband_ε2": {"0.5 eV": 77, "0.75 eV": 46, "1 eV": 30, "1.25 eV": 24, "1.5 eV": 22, "2 eV": 19, "3 eV": 13, "5 eV": 10}, "colour_CIELAB": {"L*": 75, "a*": 1, "b*": 6, "C*": 6}, "sunlight_absorbed_by_an_opaque_piece_percent": 46, "daylight_through_a_10_nm_film_percent": 27, "width_of_hyperbolic_range_eV": 0.0, "absorption_of_a_small_sphere_in_water_um2_per_um3": {"400 to 700 nm": 15, "700 to 1350 nm": 5.8}, "mean_interband_ε2_from_800_to_2500_nm": 37}, "ground_state": {"method": "r²SCAN", "program": "dft", "energy_above_hull_meV_per_atom": 0, "magnetic_order": "none"}, "notes_on_the_results": {"notes": ["The free electrons' plasma energy is 2.17 eV (1.8 across c and 2.7 along c). The plasmon is given for light polarised along c, where the crystal conducts best. That polarisation's ε₁ first rises through zero at 1.37 eV, but with an ε₂ of 23 that is too damped to count as a plasmon. The lowest zero that is sharp, or has little loss, is the plasmon at 18.32 eV.", "For light polarised along c, the ε₂ of the transitions between bands is already over 1 at 0.3 eV, the lowest energy that is looked at, so no onset is given. A clear window, in which it stays under 1 just above the plasmon, is looked for only where the plasmon lies under 5 eV.", "At 633 nm, depending on the polarisation, it reflects 54% across c and 48% along c, a contrast of 6 points.", "The absorption of a small sphere of it in water has no strong, clear peak between 0.5 and 5 eV, but rises to 45 μm² per μm³ by 5 eV. The sphere's plasmon needs ε₁ near −3.5 and a small ε₂.", "From 4.97 eV to 5.38 eV, ε₁ is negative for one polarisation and positive for another, and that is the widest of several such stretches. But to count as hyperbolic it has to be larger in size than ε₂ in both, and no such range is 0.05 eV wide. Within that stretch it comes nearest at 5.36 eV, where ε is −0.18 + 10i across c and 0.25 + 12i along c."]}, "run_times": {"this_property": ["r²SCAN single point with independent-particle optics (30 atoms, 108 k-points, 266 empty bands): 30 min on 16 vCPUs (AMD EPYC)."]}}